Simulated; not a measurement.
{"formula": "Ca2Al2Sn2O9", "space_group": "Pbcn", "property": "point defect", "of": {"defect": "Al vacancy"}, "method": {"name": "HSE06 supercell at one k-point, with the atoms held where r²SCAN left them after a search in PBEsol, and corrected for its size", "program": "VASP 6.6.1, with our DFT code for the band gap and the permittivities, and pydefect 0.10.1 for the correction"}, "notes": ["Charges from +3 to −3 were calculated, in a supercell of 120 atoms whose images lie 10.5 Å apart. There, at one mean-value k-point, away from Γ, VASP relaxed 61 defect structures with PBEsol, and then, with r²SCAN, the best at each charge that the defect held. A relaxation stops, often at its first step in the second functional, once it is predicted to gain under 4 meV more in the first or 8 meV in the second, and that gain is counted. One that runs out of steps may have up to 50 meV left. The size correction (after Kumagai and Oba) uses a static permittivity of 9.0 to 9.9 by axis.", "VASP then ran HSE06 on seven of the defect's structures and on the perfect cell, with the atoms held. Those are the states that were stable in r²SCAN or might become so, and the hybrid hasn't tested any other charge. The valence-band top is the perfect cell's highest level, moved by r²SCAN's step from its k-point to the true top, and the gap of 4.8 eV is HSE06's by our DFT code. These values leave out spin–orbit coupling, which hardly changes the ground state's gap.", "Only the nearest neighbours are listed, so longer bonds may be left out.", "The remaining notes are on the crystal's structure and ground state.", "The gap in r²SCAN is typically 20 to 30% too narrow, by our tests."], "caution": "Some of these results are doubtful; see the notes after them.", "values": {"host_band_gap_eV": 4.84, "stable_charges": null, "transition_levels": [{"charges": "+3/+2", "above_valence_band_eV": 1.19, "below_conduction_band_eV": 3.64}, {"charges": "+2/+1", "above_valence_band_eV": 1.2, "below_conduction_band_eV": 3.64}, {"charges": "+1/0", "above_valence_band_eV": 1.84, "below_conduction_band_eV": 2.99}, {"charges": "0/-2", "above_valence_band_eV": null, "below_conduction_band_eV": null}, {"charges": "-2/-3", "above_valence_band_eV": 3.14, "below_conduction_band_eV": 1.69}]}, "structure": {"cell": {"a": 8.995, "b": 5.5, "c": 14.914}, "sites": [["Ca", "8d", 0.0669, 0.1376, 0.1459], ["Al", "8d", 0.1568, 0.3093, 0.5286], ["Sn", "8d", 0.1554, 0.3661, 0.834], ["O", "4c", 0, 0.4732, 0.25], ["O", "8d", 0.0146, 0.2279, 0.9259], ["O", "8d", 0.1618, 0.3089, 0.4095], ["O", "8d", 0.1674, 0.0353, 0.7723], ["O", "8d", 0.2271, 0.4199, 0.0717]], "relaxed_in": "r²SCAN", "starting_structure": "a measured one from the Crystallography Open Database"}, "ground_state": {"method": "r²SCAN", "program": "our DFT code", "energy_above_hull_meV_per_atom": 0, "magnetic_order": "none"}, "notes_on_the_results": {"notes": ["At a charge of −1 its lowest structure was run only without spin, between two states that have spin. So a lower state there may have been missed, and the level that skips it isn't settled.", "A hybrid can put a charge's structures and spins in another order than r²SCAN does, and tends to favour bonds between anions. So any other one that r²SCAN had relaxed was to be repeated too, if by r²SCAN's differences of energy it would come within 0.2 eV of being stable in HSE06, or within 0.8 eV where it has more such bonds than r²SCAN's choice. That added two runs, at a charge of +1 and −1. For the charge of −1, a state with one more such bond and no unpaired electron lies 0.12 eV below the first one that HSE06 ran, and takes its place. r²SCAN had put it 0.27 eV above its own choice.", "As the Fermi level rises through the gap, the defect's charge seems to go from +3 to +2, then +1, then 0, then −2, then −3. (+3/+2) lies 1.19 eV above the valence-band top and 3.64 eV below the conduction-band bottom. (+2/+1) lies 1.20 eV above the valence-band top and 3.64 eV below the conduction-band bottom. (+1/0) lies 1.84 eV above the valence-band top and 2.99 eV below the conduction-band bottom. (0/−2) isn't settled, and came out 2.80 eV above the valence-band top and 2.04 eV below the conduction-band bottom. It takes more than one electron at once (negative U), and there the charge −1 lies 0.25 eV higher. (−2/−3) lies 3.14 eV above the valence-band top and 1.69 eV below the conduction-band bottom.", "Counting from the valence-band top, the study from r²SCAN's energies, in the same gap, has (+3/+2) at 0.82 eV; (+2/+1) at 1.40 eV; (+1/0) at 1.78 eV; (0/−2) at 2.65 eV; (−2/−3) at 3.20 eV.", "At a charge of −3, its 4 nearest O (at first 1.74 to 1.78 Å away) move about 0.25 Å outwards. At a charge of −2, with one unpaired electron and 85% of the atoms' spin on one O, its 4 nearest O (at first 1.74 to 1.78 Å away) move about 0.15 Å outwards. At a charge of 0, with one unpaired electron and 97% of the atoms' spin on two O, one O atom nearby moves 1.2 Å, and then has 1 O at 1.34 Å. At a charge of +1, one O atom nearby moves 1.8 Å, into the empty site, and then has 2 O at 1.44 to 1.50 Å. At a charge of +2, with one unpaired electron and 79% of the atoms' spin on two O, one O atom nearby moves 1.8 Å, into the empty site, and then has 2 O at 1.40 to 1.48 Å. At a charge of +3, one O atom nearby moves 1.5 Å, into the empty site, and then has 2 O at 1.39 to 1.48 Å, while one other O atom moves 1.4 Å towards the site, and 4 atoms have between them formed 3 O–O bonds of 1.39 to 1.48 Å.", "At a charge of 0, HSE06 leaves a force of 1.5 eV/Å, net of any in the perfect cell, on an atom, so that state might gain up to some tenths of an eV by relaxing.", "At a charge of +3 at least one starting structure didn't settle, or rearranged the whole cell, and is left out. At a charge of −1 or above, the vacancy's holes can bond the anions around it in many ways. So further starting structures brought those anions together, or moved one towards the empty site. The most promising new structures, if any, were also relaxed in r²SCAN, and count where it finds them clearly lower. A still lower one isn't ruled out.", "The charge +2 is stable by only 0.01 eV, which is within this method's error, so it may not be stable at all. In the study in r²SCAN, the last hole at a charge of +3 is bound hardly more deeply, if at all, than one that traps itself in the perfect crystal, which gains 0.80 eV with its self-interaction avoided. So it may belong or pass to the host, and that charge may not be stable. HSE06 often makes so wide a gap too narrow, by a few tenths of an eV or, in the widest, by over 2 eV, so levels may lie further from one edge or both than is given, and one just inside the true gap may be missed."], "on_the_method": {"known_error": "This sort of defect wasn't checked systematically, but donors' levels deeper than 0.1 eV were 0.3 eV from measured ones on average, and anion vacancies' 0.5 eV."}}, "run_times": {"this_property": ["Our DFT code, HSE06 single point with band energies (60 atoms, 8 k-points, bands at 1 k-point): 2.9 min on 32 vCPUs (Intel Xeon).", "Our DFT code, r²SCAN single point with band energies (60 atoms, 30 k-points, bands at 4 k-points): 17 s on 16 vCPUs (Intel Xeon).", "Our DFT code, r²SCAN DFPT Γ-point phonons, permittivity and Born charges with their ground state (60 atoms, 12 k-points, further k-points of its own for the field's response): 10 s on one H100 GPU.", "pydefect, finite-size charge corrections, 73 runs: 2 to 5 s each on 4 vCPUs, summing to 3.5 min.", "Its runs, timed or not, include those on the perfect crystal, and the semilocal search for the defect's structures."]}}